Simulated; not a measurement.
{"formula": "BeS", "space_group": "P6_3mc", "property": "Seebeck coefficient against doping and temperature", "of": {"carriers": "holes"}, "method": {"name": "Boltzmann equation at a constant relaxation time, on HSE06's bands with spin–orbit coupling, as our own script fitted them to its levels and r²SCAN's", "program": "The DFT code and BoltzTraP2 26.3.1", "known_error": "In our only tests with gaps over 1 eV in r²SCAN, on three oxides and TiCoSb, whose gaps reach 2.2 eV, it fell short of all 14 measured coefficients, typically by a third. Our checks add no k-points between the lines that a note describes, so a value can occasionally be off by several times what they show, above all where many bands cross near an edge, as in a supercell."}, "notes": ["Each mass is that of one parabolic band with as many holes and the same conductivity or Seebeck coefficient.", "The values without an axis are for grains of all orientations side by side.", "While one sign of carrier conducts, the coefficient depends on how the relaxation time changes with energy, and not on its length. The second set of values has scattering in proportion to the density of states, which in doped crystals missed measurements by more, nearly always falling short, and sometimes had the wrong sign.", "The highest power factor is sought among the dopings of 10¹⁷ to 10²¹ per cm³ that give the coefficient the carriers' own sign, and leave the Fermi level within 0.5 eV of the gap.", "Doping only moves the Fermi level in the static crystal's bands, which is crude at 10²¹ per cm³. Phonon drag and polarons are left out, and whether the crystal can be so doped or so heated isn't calculated.", "The remaining notes are on the crystal's structure and ground state.", "The gap in r²SCAN is typically 20 to 30% too narrow, by our tests."], "structure": {"cell": {"a": 3.442, "c": 39.393}, "sites": [["Be", "2a", 0, 0, 0], ["Be", "2a", 0, 0, 0.2141], ["Be", "2b", "1/3", "2/3", 0.0714], ["Be", "2b", "1/3", "2/3", 0.2855], ["Be", "2b", "1/3", "2/3", 0.4286], ["Be", "2b", "1/3", "2/3", 0.6428], ["Be", "2b", "1/3", "2/3", 0.857], ["S", "2a", 0, 0, 0.0535], ["S", "2a", 0, 0, 0.2677], ["S", "2b", "1/3", "2/3", 0.1249], ["S", "2b", "1/3", "2/3", 0.339], ["S", "2b", "1/3", "2/3", 0.4821], ["S", "2b", "1/3", "2/3", 0.6963], ["S", "2b", "1/3", "2/3", 0.9107]], "relaxed_in": "r²SCAN", "starting_structure": "a guess, made by putting other elements into another crystal's structure, and relaxing or resizing it with learned potentials"}, "values": {"net_doping_per_cm3": [1e+18, 1e+19, 1e+20, 1e+21], "seebeck_coefficient_microvolt_per_K": {"300 K": [517, 322, 157, 65], "600 K": [646, 449, 262, 114], "900 K": [717, 519, 325, 153]}, "seebeck_coefficient_with_scattering_by_density_of_states_microvolt_per_K": {"300 K": [444, 249, 85, 41], "600 K": [558, 361, 180, 75], "900 K": [633, 436, 246, 105]}, "seebeck_coefficient_by_axis_microvolt_per_K": {"a": {"300 K": [522, 327, 159, 67], "600 K": [651, 454, 266, 118], "900 K": [721, 523, 330, 157]}, "c": {"300 K": [null, null, null, null], "600 K": [null, null, null, null], "900 K": [null, null, null, null]}}, "conductivity_over_relaxation_time_1e18_per_ohm_m_s": {"300 K": [null, null, null, null], "600 K": [null, null, null, null], "900 K": [null, null, null, null]}, "conductivity_over_relaxation_time_by_axis_1e18_per_ohm_m_s": {"a": {"300 K": [0.028, 0.28, 2.5, 23], "600 K": [0.025, 0.24, 2.4, 23], "900 K": [0.024, 0.24, 2.4, 23]}, "c": {"300 K": [null, null, null, null], "600 K": [null, null, null, null], "900 K": [null, null, null, null]}}, "fermi_level_below_the_valence_band_top_eV": {"300 K": [-0.09, -0.03, 0.05, 0.21], "600 K": [-0.25, -0.13, 0.0, 0.2], "900 K": [-0.43, -0.25, -0.06, 0.18]}, "conductivity_mass_in_electron_masses": {"300 K": [null, null, null, null], "600 K": [null, null, null, null], "900 K": [null, null, null, null]}, "seebeck_mass_in_electron_masses": {"300 K": [1.2, 1.2, 1.4, 2.2], "600 K": [1.6, 1.6, 1.7, 2.1], "900 K": [1.9, 1.9, 1.9, 2.1]}, "highest_power_factor_over_relaxation_time_1e10_W_per_m_K2_s": {"300 K": null, "600 K": null, "900 K": null}, "doping_at_that_power_factor_per_cm3": {"300 K": null, "600 K": null, "900 K": null}, "seebeck_coefficient_at_that_power_factor_microvolt_per_K": {"300 K": null, "600 K": null, "900 K": null}, "with_a_coefficient_of_at_least_100_microvolt_per_K": {"highest_power_factor_over_relaxation_time_1e10_W_per_m_K2_s": {"300 K": null}, "doping_at_that_power_factor_per_cm3": {"300 K": null}, "seebeck_coefficient_at_that_power_factor_microvolt_per_K": {"300 K": null}}, "gap_of_these_bands_eV": 4.17}, "ground_state": {"method": "r²SCAN", "program": "dft", "energy_above_hull_meV_per_atom": 0, "magnetic_order": "none"}, "notes_on_the_results": {"notes": ["The bands are r²SCAN's, corrected by a fit to HSE06's own levels at 35 k-points. Near the edges the fit misses a point that is left out of it by about 1 meV, on average.", "The bands have a gap of 4.17 eV, against a gap of 3.67 eV in r²SCAN with spin–orbit coupling.", "The sums count the calculated bands' states within 1.2 eV of the band edges, with BoltzTraP2's limit on the Fermi function's argument (fd._FD_XMAX) set to 60. For the second set, our script finds the mean squared velocity at each energy in bins of 0.005 meV, on up to eight randomly shifted k-meshes.", "BoltzTraP2 interpolated the bands from 266 k-points that symmetry leaves distinct, and misses further points near the edges by about 4 meV. The crystal's lattice planes lie up to 39.4 Å apart, so each k-point near a band edge was put on a line of 16 across the zone, at right angles to those planes. As a check, the sums were repeated with lines of half as many, and with a Fourier series that is smoother from one line to the next, each time with other random shifts. That changes the given tables of Seebeck coefficients and conductivities by 4% or less, with a coefficient's size taken as at least 86 μV/K and at most 500. Any that it changes by over 5%, or doesn't give, is null, as is an axis's coefficient wherever its conductivity is. So is any mass or power factor that rests on one, or itself changes by over 10%, or whose best doping isn't settled."]}, "run_times": {"this_property": ["r²SCAN+SOC single point with band energies, 4 runs (28 atoms, 49 k-points): from 18 s (bands at 5 k-points) to 62 s (bands at 71 k-points) on 16 vCPUs (AMD EPYC), summing to 2.2 min.", "Gaussian-process model of a hybrid's correction to the bands, 3 runs: 1 to 2 s each on 4 vCPUs (AMD EPYC), summing to 5 s.", "HSE06+SOC single point with band energies, 3 runs (28 atoms, 25 k-points, light settings): from 2.4 min to 3.8 min (both of those: bands at 9 k-points) on 32 vCPUs (AMD EPYC), summing to 9.2 min.", "r²SCAN+SOC single point with band energies, 2 runs (28 atoms, 49 k-points, bands at 104 k-points): 3.6 to 4.8 min each on 16 vCPUs (Intel Xeon).", "BoltzTraP2, band interpolation and Boltzmann transport, 3 runs (28 atoms, 76 bands): from 2.8 min (150 irreducible k-points) to 7.8 min (266 irreducible k-points) on 4 vCPUs (AMD EPYC), summing to 18 min.", "Together these used 9.0 vCPU-hours."]}}